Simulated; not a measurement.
{"formula": "C10H12I8N2Te", "space_group": "C2/c", "property": "orbital make-up of the electronic states", "method": {"name": "r²SCAN+rVV10, with Löwdin's projections of the states", "program": "our DFT code", "known_error": "In our tests on 61 crystals, our DFT code and VASP agreed within 0.05 eV on a centre and 1 point on a share nine times in ten, but another choice of orbitals often changes a share by 10 to 60% of itself, and typically moves a centre by 0.1 eV, or by 0.3 for an early metal's d and 0.7 for a metal's p."}, "notes": ["Our DFT code projects the states on free atoms' orbitals, made orthogonal by Löwdin's method, and our own script averages over energy, so counts and shares are approximate.", "A shell's centre is the mean energy of the middle 80% of its filled states, over all its element's atoms, and its marks are the means around their 10% and 90% points. Its count includes its share of the bonds, so a formally empty shell has one too.", "Energies are from the valence-band top, and states are counted down to −12 eV, or −17 for Te 5s. A shell may have gaps between its marks, so its centre is a mean and needn't be a level. Weight in a distant band can pull a mark far out, and the centre too.", "The shares of the highest filled and the lowest empty state are means over any states that are degenerate with them. Those within 0.3 eV can differ, since a flatter band nearby can outweigh that state.", "The rest of the states lies in shells that aren't named, such as most elements' outer s, or in no orbital, as between the atoms.", "These states are calculated without spin–orbit coupling, which would split I 5p and Te 5p.", "The remaining notes are on the crystal's structure and ground state.", "The gap in r²SCAN+rVV10 is typically 20 to 30% too narrow, by our tests.", "With spin–orbit coupling a gap in r²SCAN+rVV10 is usually too narrow, so it needn't be nearer the real one than the gap without."], "caution": "Some of these results are doubtful; see the notes after them.", "values": {"filled_shells": {"C 2p": {"electrons_per_atom": 2.6, "centre_eV": -5.55, "lower_mark_eV": -8.6, "upper_mark_eV": -2.5}, "H 1s": {"electrons_per_atom": 0.6, "centre_eV": -6.61, "lower_mark_eV": -9.7, "upper_mark_eV": -4.5}, "N 2p": {"electrons_per_atom": 2.8, "centre_eV": -7.0, "lower_mark_eV": -10.3, "upper_mark_eV": -3.3}, "Te 5s": {"electrons_per_atom": 2.0, "centre_eV": -11.56, "lower_mark_eV": -13.6, "upper_mark_eV": -4.3}, "Te 5p": {"electrons_per_atom": 3.1, "centre_eV": -4.2, "lower_mark_eV": -7.7, "upper_mark_eV": -2.6}, "I 5p": {"electrons_per_atom": 5.2, "centre_eV": -1.42, "lower_mark_eV": -3.6, "upper_mark_eV": -0.4}}, "shares_within_0.3_eV_of_the_valence_band_top_percent": {"I 5p": 95, "Te 5s": 3, "the rest": 1}, "shares_within_0.3_eV_of_the_conduction_band_bottom_percent": {"I 5p": 71, "Te 5p": 22, "Te 5s": 1, "the rest": 6}, "shares_of_the_highest_filled_state_percent": {"I 5p": 88, "Te 5s": 9, "the rest": 2}, "shares_of_the_lowest_empty_state_percent": {"I 5p": 69, "Te 5p": 24, "the rest": 7}}, "structure": {"cell": {"a": 18.178, "b": 10.012, "c": 14.674, "beta": 107.21}, "sites": [["C", "8f", 0.0534, 0.1934, 0.1163], ["C", "8f", 0.0929, 0.0751, 0.1422], ["C", "8f", 0.1691, 0.3065, 0.124], ["C", "8f", 0.1724, 0.0738, 0.1601], ["C", "8f", 0.2109, 0.1905, 0.1505], ["H", "8f", -0.0083, 0.2037, 0.1014], ["H", "8f", 0.0632, 0.3924, 0.0905], ["H", "8f", 0.0613, -0.0143, 0.1483], ["H", "8f", 0.1939, 0.4019, 0.1144], ["H", "8f", 0.2041, -0.0186, 0.1806], ["H", "8f", 0.2274, 0.3077, 0.8372], ["N", "8f", 0.0925, 0.3044, 0.1085], ["Te", "4e", 0, 0.6688, 0.25], ["I", "8f", 0.0917, 0.3288, 0.615], ["I", "8f", 0.1, 0.4664, 0.3583], ["I", "8f", 0.1037, 0.1193, 0.8735], ["I", "8f", 0.2041, 0.1416, 0.4522]], "relaxed_in": "r²SCAN+rVV10", "starting_structure": "a measured one from the Crystallography Open Database"}, "ground_state": {"method": "r²SCAN+rVV10", "program": "our DFT code", "energy_above_hull_meV_per_atom": 137, "magnetic_order": "none"}, "notes_on_the_results": {"notes": ["What a shell has below the lowest energy that is counted, as in the 2s bands of N, O and F, is left out, so its count can be short. That limit may run through a band here, so the marks and centres of N 2p may depend on it.", "The remaining notes are on the crystal's structure and ground state.", "The ground state's band edges weren't searched for again with spin–orbit coupling, so its gap with that may be too wide."]}, "run_times": {"this_property": ["Our DFT code, r²SCAN+rVV10 single point with density of states (66 atoms, 3×3×3 k-mesh, 196-point k-mesh for the density of states): 4.5 min on 16 vCPUs (AMD EPYC)."]}}